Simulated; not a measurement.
{"formula": "Sc11Ni4Zn9", "space_group": "Cmmm", "property": "plasma frequency and Fermi velocity", "method": {"name": "r²SCAN", "program": "The DFT code and BoltzTraP2 26.3.1", "known_error": "In our tests on 28 metals, its plasma frequencies missed the measured ones by 13% in the median and were mostly too high, most of all in the magnets Fe and FeSn, at 1.7 and 2.6 times the measured."}, "notes": ["BoltzTraP2 interpolated the bands from 1605 irreducible k-points. The sums over the Fermi surface are at 300 K, without spin–orbit coupling. The plasma frequency is Drude's, unscreened. All electrons are taken to have one mean free path λ, which isn't calculated. Correlations that make electrons heavier are left out."], "structure": {"cell": {"a": 13.132, "b": 19.696, "c": 3.21}, "sites": [["Sc", "2a", 0, 0, 0], ["Sc", "4g", 0.3022, 0, 0], ["Sc", "4i", 0, 0.1638, 0], ["Sc", "4i", 0, 0.3699, 0], ["Sc", "8p", 0.2427, 0.1705, 0], ["Ni", "8q", 0.1514, 0.3994, 0.5], ["Zn", "2c", 0.5, 0, 0.5], ["Zn", "8q", 0.1025, 0.2652, 0.5], ["Zn", "8q", 0.1463, 0.0701, 0.5]], "relaxed_in": "r²SCAN", "starting_structure": "a calculated one from the Alexandria database"}, "values": {"plasma_frequency_eV": 2.82, "rms_fermi_velocity_1e5_m_per_s": 2.98, "resistivity_times_mean_free_path_1e-16_ohm_m2": 20.7, "lowest_plasma_frequency_eV": 1.64, "highest_plasma_frequency_eV": 4.17, "resistivity_times_mean_free_path_along_best_axis_1e-16_ohm_m2": 10.8, "resistivity_times_mean_free_path_along_worst_axis_1e-16_ohm_m2": 43.6}, "ground_state": {"method": "r²SCAN", "program": "dft", "energy_above_hull_meV_per_atom": 5, "magnetic_order": "none"}, "notes_on_the_results": {"notes": ["The plasma frequency is 4.17 eV along c, 1.93 along a and 1.64 along b, with a root mean square of 2.82. On their own k-mesh, these sums have 0.59 states per eV and atom at the Fermi level.", "The resistivity times λ is 10.8 × 10⁻¹⁶ Ω m² along c, 33.7 along a and 43.6 along b, with a harmonic mean of 20.7."]}, "run_times": {"this_property": ["r²SCAN single point with band energies, 10 runs (24 atoms, 108 k-points): from 19 s (bands at 42 k-points) to 2.7 min (bands at 320 k-points) on 16 vCPUs, summing to 14 min.", "BoltzTraP2, band interpolation and Boltzmann transport, 5 runs (24 atoms, 16 bands): from 3 s (42 irreducible k-points) to 18 s (1,605 irreducible k-points) on 4 vCPUs (Intel Xeon), summing to 36 s.", "Together these used 3.8 vCPU-hours."]}}